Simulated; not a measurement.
{"formula": "LiAc2BiO6", "space_group": "P2_1/c", "property": "Bader charges", "method": {"name": "r²SCAN, with Bader's analysis of the density", "program": "our DFT code", "known_error": "In our tests on over 100 crystals, our DFT code's and VASP's mean charges of an element differed by 0.01 e in the median, and by about 0.3 e at most, in perchlorates, where our DFT code's match a calculation with all the electrons."}, "notes": ["A Bader charge is not an oxidation state: in a salt it's usually smaller, and in an alloy it also counts how the atoms share the space.", "Our own script averages the atoms' charges, and gives any maximum of the density on a bond between two like atoms of a non-metal or metalloid to those atoms.", "The values leave out spin–orbit coupling.", "The remaining notes are on the crystal's structure and ground state.", "The gap in r²SCAN is typically 20 to 30% too narrow, by our tests."], "structure": {"cell": {"a": 5.843, "b": 5.945, "c": 10.095, "beta": 125.07}, "sites": [["Li", "2a", 0, 0, 0], ["Bi", "2d", 0.5, 0, 0.5], ["Ac", "4e", 0.2394, 0.0444, 0.749], ["O", "4e", 0.169, 0.2028, 0.4558], ["O", "4e", 0.2518, 0.7141, 0.453], ["O", "4e", 0.3392, 0.0258, 0.2537]], "relaxed_in": "r²SCAN", "starting_structure": "a calculated one from the Alexandria database"}, "values": {"mean_charges_e": {"Li": 0.91, "Bi": 2.52, "Ac": 2.29, "O": -1.34}, "mean_basin_volumes_Å3": {"Li": 3.2, "Bi": 11.9, "Ac": 21.2, "O": 14.3}}, "ground_state": {"method": "r²SCAN", "program": "our DFT code", "energy_above_hull_meV_per_atom": 0, "magnetic_order": "none"}, "run_times": {"this_property": ["Our DFT code, r²SCAN single point with Bader charges (20 atoms, 150 k-points): 24 s on 16 vCPUs (Intel Xeon)."]}}